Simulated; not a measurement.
{"formula": "LaOBr", "space_group": "P4/nmm", "property": "relaxed structure and ground state", "method": {"name": "PBEsol", "program": "dft", "in_general": "The crystal is relaxed with density functional theory in a plane-wave PAW code, using PBEsol, a GGA functional, with spin. DFT starts from a learned potential's guess (PET-MAD or PET-OMat) where that lies near the starting structure, and from the starting structure too where the guess goes far. A few collinear magnetic orders are tried wherever a moment survives, and the relaxation keeps the starting symmetry unless such an order lowers it. All this is at 0 K, for perfectly ordered crystals, without zero-point energy, spin–orbit coupling, a Hubbard U or long-range dispersion forces."}, "structure": {"origin_choice": 2, "cell": {"a": 4.111, "c": 7.356}, "sites": [["La", "2c", 0.25, 0.25, 0.1619], ["O", "2a", 0.75, 0.25, 0], ["Br", "2c", 0.25, 0.25, 0.6363]], "relaxed_in": "PBEsol", "starting_structure": "a measured one from the Crystallography Open Database", "before_relaxation": {"space_group": "P4/nmm", "origin_choice": 2, "cell": {"a": 4.159, "c": 7.392}, "sites": [["La", "2c", 0.25, 0.25, 0.1622], ["O", "2a", 0.75, 0.25, 0], ["Br", "2c", 0.25, 0.25, 0.6349]]}}, "values": {"volume_Å3_per_atom": 20.72, "density_g_per_cm3": 6.27, "formation_energy_eV_per_atom": -3.036, "band_gap_eV": 3.56, "least_direct_gap_eV": 3.56, "magnetic_order": "none"}, "measured": ["Measured at an unlisted temperature: a = 4.159 Å and c = 7.392 Å (Haeuseler and Jung, Materials Research Bulletin 21, 1291, 1986; COD 1530049). The relaxed volume is 2.8% smaller. In the measured cell, the relaxed fractional coordinates put every atom within 0.01 Å of its measured place."], "notes_on_the_results": {"notes": ["Relaxed LaOBr: space group P4/nmm, 6 atoms in the primitive cell, 20.72 Å³ per atom, 6.27 g/cm³", "Neighbours: La has 4 O at 2.38 Å and 5 Br (4 at 3.26 and 1 at 3.49 Å) [1 more Br at 3.87 Å]. O has 4 La at 2.38 Å. Br has 5 La (4 at 3.26 and 1 at 3.49 Å). The shortest La–La distance is 3.76 Å.", "Formation energy: −3.036 eV per atom, from double hcp La (space group P6_3/mmc), O₂ molecules and solid Br₂ (space group Cmce).", "Magnetism: no moments survive from a start with parallel spins.", "Band gap (PBEsol): 3.56 eV, direct, at Γ."]}, "run_times": {"this_calculation": ["PBEsol single point, 2 runs (6 atoms): 5 s (64 k-points, spin-polarised) and 5 s (294 k-points) on 4 vCPUs (AMD EPYC).", "PBEsol relaxation (6 atoms, 64 k-points, 7 steps): 6 s on 4 vCPUs (AMD EPYC).", "PBEsol single point with band energies, 2 runs (6 atoms, 64 k-points): 3 s (bands at 3 k-points) and 4 s (bands at 66 k-points) on 4 vCPUs (AMD EPYC).", "Together these used 92 vCPU-seconds."]}}